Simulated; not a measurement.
{"material": "Cd(0001) on Mo-ended MoC(0001) (tungsten carbide structure)", "family": "metal films on conducting carbides and nitrides", "design": {"metal": "Cd(0001)", "substrate": "MoC(0001):Mo"}, "interface": "Cd(0001) on Mo-ended MoC(0001) (tungsten carbide structure)", "metal_structure": "hcp", "model": "A clean film on a clean face, at 0 K. It is strained to a common cell with at least six of its atoms to a layer, and never to a smaller one or a multiple of that, even where the two lattices match, so it usually meets the face at many different sites. The work of adhesion is the work to part them, or twice the metal's surface energy if that is less. The contact angle follows from it by the Young–Dupré equation.", "method": "r²SCAN+rVV10 with PAW at 450 eV, in the DFT code. The learned potential PET-MAD searched for the face's reconstruction and the film's placing, and DFT relaxed the lowest that it found, with the ceramic's lower half held and the film's outer layers rigid. There is no dipole correction. Each material's crystal and surface energy, and an insulator's band edges, were calculated once beforehand, and aren't among this design's timed runs.", "check_against_measurements": {"summary": "The work of adhesion was compared with published wetting, mostly read at second hand (Samsonov 1980, Xiao 1996, Nicholas 1998, Frage 2002, and others). Nearly all is of liquid drops, whose works were divided by 0.78, the median ratio of the liquids' measured tensions to the calculated surface energies. Only six pairs on these crystals were scored, too few for a verdict. Changes between Ag, Cu, Co and Ni on TiN were 0.89 J/m² off, against 1.68 for predicting none. The one change of substrate was 2.7 J/m² off, against a single doubtful angle for Co on ZrN, so the least change is supported only for a change of metal. On TiN and TiC, Ag, Cu, Co and Sn came out 0.5 to 1.2 J/m² too high. Pairs that reacted in the laboratory or were disputed were left out, though some are allowed here, such as Co on TiC. The angle was not scored, and the height is unchecked. Those six are all on the rock salt structure. Two that were found later, Cu on Mo₂C and Ag on Ti₂SnC, were missed by 0.1 and 0.2 J/m². The second was calculated to wet fully, so its value is just twice silver's surface energy. The other structures are unchecked, as are films of Sb, Bi and compounds.", "properties": {"work of adhesion": {"bar": "missed, with an error in a change of 1.30 J/m² where at most 0.45 was allowed, on 4 independent changes where 8 were needed", "least_change_taken_as_resolved": "1.5 J/m²"}}}, "warnings": ["This face's ending names its highest atoms, or an ionic crystal's highest cation, which needn't make up its whole outer plane."], "caution": "Some of these results are doubtful; see the notes after them.", "work_of_adhesion_J_per_m2": 0.92, "work_to_part_J_per_m2": 2.63, "work_to_part_before_sides_relax_J_per_m2": 2.8, "work_to_part_by_PET_MAD_J_per_m2": 2.65, "given_back_as_sides_relax_J_per_m2": {"film": 0.17, "ceramic": 0.0}, "contact_angle_degrees": 0, "metal_surface_energy_J_per_m2": 0.46, "ceramic_surface_energy_mean_of_both_faces_J_per_m2": 5.04, "first_layer_above_highest_ceramic_atom_angstrom": 2.46, "first_layer_to_nearest_ceramic_atom": {"Cd–Mo": {"least_angstrom": 2.96, "mean_angstrom": 2.97, "film_atoms": 7, "film_atoms_near_the_least": 7, "near_means_within_angstrom": 0.35}, "Cd–C": {"least_angstrom": 3.76, "mean_angstrom": 3.78, "film_atoms": 7, "film_atoms_near_the_least": 7, "near_means_within_angstrom": 0.35}}, "in_the_top_angstrom_of_a_cell_of_the_bare_face": "1 Mo", "area_angstrom2": 51.2, "film_principal_strains": [-0.0212, -0.0212], "angle_as_laid_between_film_shortest_in_plane_bond_and_face_shortest_repeat_degrees": 21.8, "k_mesh": [4, 4, 1], "crystals": ["MoC is indexed in P-6m2, with a = 2.906 Å, c = 2.815 Å, as DFT relaxed it. It started from the Materials Project's entry mp-2305, which PET-MAD relaxed first."], "structure_relaxed_by_PET_MAD": {"cell_angstrom": [[-7.265, 2.517, 0.0], [-5.812, -5.033, 0.0], [0.0, 0.0, 28.811]], "elements": ["Mo", "Mo", "Mo", "Mo", "Mo", "Mo", "Mo", "C", "C", "C", "C", "C", "C", "C", "Mo", "Mo", "Mo", "Mo", "Mo", "Mo", "Mo", "C", "C", "C", "C", "C", "C", "C", "Mo", "Mo", "Mo", "Mo", "Mo", "Mo", "Mo", "C", "C", "C", "C", "C", "C", "C", "Cd", "Cd", "Cd", "Cd", "Cd", "Cd", "Cd", "Cd", "Cd", "Cd", "Cd", "Cd", "Cd", "Cd", "Cd", "Cd", "Cd", "Cd", "Cd", "Cd", "Cd", "Cd", "Cd", "Cd", "Cd", "Cd", "Cd", "Cd"], "positions_angstrom": [[-10.165, -2.517, 12.202], [-8.715, 0.001, 12.204], [-7.261, -2.521, 12.202], [-5.81, -0.004, 12.204], [-4.353, -2.521, 12.203], [-2.906, -0.004, 12.204], [-7.263, 2.514, 12.201], [-4.357, 0.838, 10.866], [-8.715, -1.678, 10.864], [-7.264, -4.196, 10.865], [-5.81, -1.679, 10.865], [-11.623, -1.679, 10.864], [-2.904, -1.678, 10.863], [-7.262, 0.836, 10.865], [-10.171, -2.516, 9.418], [-8.718, 0.0, 9.418], [-7.265, -2.516, 9.417], [-5.812, 0.0, 9.418], [-4.359, -2.516, 9.418], [-2.906, 0.001, 9.418], [0.0, 0.0, 9.418], [-4.359, 0.839, 8.069], [-8.718, -1.678, 8.069], [-7.265, -4.194, 8.069], [-5.812, -1.678, 8.069], [-11.624, -1.678, 8.069], [-2.906, -1.678, 8.069], [-7.265, 0.839, 8.069], [-10.171, -2.516, 6.581], [-8.718, 0.001, 6.581], [-7.265, -2.516, 6.581], [-5.812, 0.001, 6.581], [-4.359, -2.516, 6.581], [-2.906, 0.001, 6.581], [-5.812, -5.032, 6.581], [-4.358, 0.84, 5.5], [-8.717, -1.677, 5.5], [-7.264, -4.193, 5.5], [-5.811, -1.677, 5.5], [-11.623, -1.677, 5.5], [-2.905, -1.677, 5.5], [-7.264, 0.84, 5.5], [-13.062, 0.816, 14.641], [-7.276, -4.203, 14.648], [-11.621, -1.688, 14.637], [-10.171, -4.181, 14.642], [-13.064, -4.204, 14.645], [-8.695, -1.672, 14.648], [-15.981, -4.195, 14.652], [-6.394, -1.059, 17.607], [-9.094, -2.179, 17.704], [-11.372, -0.343, 17.412], [-11.765, -3.237, 17.39], [-14.029, -1.43, 17.731], [-14.471, -4.331, 17.443], [-9.453, -5.042, 17.514], [-13.016, -0.117, 20.525], [-8.449, -3.712, 20.525], [-10.732, -1.914, 20.525], [-11.148, -4.79, 20.525], [-13.431, -2.993, 20.525], [-8.034, -0.836, 20.525], [-16.129, -4.072, 20.525], [-6.374, -1.076, 23.311], [-9.072, -2.154, 23.311], [-11.355, -0.356, 23.311], [-11.77, -3.233, 23.311], [-14.054, -1.435, 23.311], [-14.469, -4.311, 23.311], [-9.487, -5.03, 23.311]]}, "structure_relaxed_by_DFT": {"cell_angstrom": [[-7.265, 2.517, 0.0], [-5.812, -5.033, 0.0], [0.0, 0.0, 28.811]], "elements": ["Mo", "Mo", "Mo", "Mo", "Mo", "Mo", "Mo", "C", "C", "C", "C", "C", "C", "C", "Mo", "Mo", "Mo", "Mo", "Mo", "Mo", "Mo", "C", "C", "C", "C", "C", "C", "C", "Mo", "Mo", "Mo", "Mo", "Mo", "Mo", "Mo", "C", "C", "C", "C", "C", "C", "C", "Cd", "Cd", "Cd", "Cd", "Cd", "Cd", "Cd", "Cd", "Cd", "Cd", "Cd", "Cd", "Cd", "Cd", "Cd", "Cd", "Cd", "Cd", "Cd", "Cd", "Cd", "Cd", "Cd", "Cd", "Cd", "Cd", "Cd", "Cd"], "positions_angstrom": [[-10.163, -2.51, 12.224], [-8.72, 0.008, 12.226], [-7.264, -2.517, 12.227], [-5.815, -0.004, 12.225], [-4.355, -2.516, 12.226], [-2.914, -0.0, 12.227], [-7.271, 2.521, 12.224], [-4.362, 0.841, 10.905], [-8.713, -1.674, 10.904], [-7.268, -4.194, 10.904], [-5.812, -1.68, 10.904], [-11.623, -1.679, 10.905], [-2.906, -1.676, 10.901], [-7.264, 0.841, 10.904], [-10.171, -2.516, 9.436], [-8.717, 0.001, 9.435], [-7.265, -2.516, 9.435], [-5.812, 0.001, 9.436], [-4.359, -2.516, 9.435], [-2.906, 0.001, 9.435], [0.0, 0.001, 9.436], [-4.359, 0.839, 8.069], [-8.718, -1.678, 8.069], [-7.265, -4.194, 8.069], [-5.812, -1.678, 8.069], [-11.624, -1.678, 8.069], [-2.906, -1.678, 8.069], [-7.265, 0.839, 8.069], [-10.171, -2.516, 6.581], [-8.718, 0.001, 6.581], [-7.265, -2.516, 6.581], [-5.812, 0.001, 6.581], [-4.359, -2.516, 6.581], [-2.906, 0.001, 6.581], [-5.812, -5.032, 6.581], [-4.358, 0.84, 5.5], [-8.717, -1.677, 5.5], [-7.264, -4.193, 5.5], [-5.811, -1.677, 5.5], [-11.623, -1.677, 5.5], [-2.905, -1.677, 5.5], [-7.264, 0.84, 5.5], [-13.065, 0.815, 14.689], [-7.292, -4.199, 14.684], [-11.627, -1.679, 14.668], [-10.18, -4.176, 14.678], [-13.072, -4.201, 14.682], [-8.701, -1.66, 14.687], [-15.99, -4.188, 14.703], [-6.388, -1.042, 17.703], [-9.101, -2.159, 17.794], [-11.371, -0.323, 17.446], [-11.762, -3.224, 17.415], [-14.021, -1.421, 17.802], [-14.47, -4.32, 17.493], [-9.446, -5.028, 17.573], [-13.014, -0.124, 20.497], [-8.448, -3.719, 20.497], [-10.731, -1.921, 20.497], [-11.146, -4.797, 20.497], [-13.43, -3.0, 20.497], [-8.033, -0.843, 20.497], [-16.128, -4.078, 20.497], [-6.372, -1.082, 23.283], [-9.071, -2.161, 23.283], [-11.354, -0.363, 23.283], [-11.769, -3.239, 23.283], [-14.052, -1.442, 23.283], [-14.468, -4.318, 23.283], [-9.486, -5.037, 23.283]]}, "work_of_adhesion_is_capped": "The calculated work to part is larger than the metal's own work of cohesion, so the work of adhesion is the latter. The work to part is the interface's, and a margin of under about 0.1 J/m² doesn't settle which would break first.", "notes_on_the_results": {"warnings": ["The first layer's atoms have moved sideways against one another by 1.0 Å in rms, so that layer has turned or rearranged under the rest of the film, and the results are for that structure. In PET-MAD this placing takes 2.65 J/m² to part, against a median of 2.22 for all 16.", "Relaxed from where they part, the two sides would give 2.77 J/m². The work to part is less, since a side lies lower when it's relaxed as it was first made."]}, "run_times": ["search of a film's placings with PET-MAD (70 atoms): 55 s on 16 vCPUs (AMD EPYC).", "r²SCAN+rVV10 relaxation of a slab, 5 runs (28 to 70 atoms): 35 to 306 s each on 16 vCPUs (AMD EPYC, Intel Xeon)."]}